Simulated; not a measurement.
{"formula": "La2SeS2", "space_group": "Immm", "property": "dielectric response", "method": {"name": "r²SCAN perturbation theory for the field, and r²SCAN+rVV10 finite displacements for the vibrations, at 0 K", "program": "dft", "known_error": "In our tests against measurements, in r²SCAN, electronic permittivities of main-group and closed-shell compounds were typically 4% too high (65 crystals), and static ones under 20 were 4% off (85, mostly measured at room temperature)."}, "notes": ["The indices and the reflectance, at normal incidence, hold well below the gap and above the vibrations, and the polarisability is by Clausius and Mossotti's relation. A single permittivity is a mean over directions, and the single index and the reflectance follow from the mean electronic permittivity. The principal indices are listed lowest first, and the birefringence is their spread.", "Tensors have x along a and y in the plane of a and b, and a Born tensor is that of the atom at its site's listed position, with a row for each direction of the field.", "The listed frequencies are harmonic, at Γ and transverse, with each degenerate set given once. Stability away from Γ wasn't calculated.", "The remaining notes are on the crystal's structure and ground state.", "The gap in r²SCAN+rVV10 is typically 20 to 30% too narrow, by our tests."], "caution": "The crystal's structure or ground state is in some doubt; see the notes after the results.", "values": {"static_permittivity": 12.8, "electronic_permittivity": 5.24, "ionic_permittivity": 7.61, "refractive_index": 2.29, "principal_refractive_indices": [2.243, 2.251, 2.373], "birefringence": 0.13, "reflectance_below_the_gap": 0.154, "electronic_polarisability_Å3_per_formula_unit": 23.0, "static_permittivity_tensor": [[15.4, 0, 0], [0, 12.2, 0], [0, 0, 10.9]], "electronic_permittivity_tensor": [[5.63, 0, 0], [0, 5.07, 0], [0, 0, 5.03]], "born_charges_e": [{"site": "La", "mean": 3.98, "tensor": [[4.36, 0, 0], [0, 3.92, 0], [0, 0, 3.66]]}, {"site": "Se", "mean": -2.63, "tensor": [[-3.65, 0, 0], [0, -0.81, 0], [0, 0, -3.44]]}, {"site": "S", "mean": -2.66, "tensor": [[-2.54, 0, 0], [0, -3.51, 0], [0, 0, -1.94]]}], "infrared_active_frequencies_cm-1": [53, 133, 153, 184, 225, 229], "permittivity_that_each_adds": [0.45, 1.62, 1.58, 1.64, 1.93, 0.39], "other_optical_frequencies_cm-1": [88, 91, 149, 200, 212, 268], "highest_polar_longitudinal_frequency_cm-1": 331}, "structure": {"cell": {"a": 4.32, "b": 5.553, "c": 13.744}, "sites": [["La", "4i", 0, 0, 0.1563], ["Se", "2b", 0, 0.5, 0.5], ["S", "4j", 0.5, 0, 0.2936]], "relaxed_in": "r²SCAN+rVV10", "starting_structure": "a calculated one from the Alexandria database"}, "ground_state": {"method": "r²SCAN+rVV10", "program": "dft", "energy_above_hull_meV_per_atom": 111, "magnetic_order": "none"}, "notes_on_the_results": {"notes": ["Of the 7.61 that the ions add to the mean permittivity, 1.93 comes from the vibration at 225 cm⁻¹ (kinetic energy 82% S and 18% La), 1.64 from that at 184 cm⁻¹ (84% S and 15% La) and 1.62 from that at 133 cm⁻¹ (80% Se and 19% La). The lowest vibration that adds 0.1 or more is at 53 cm⁻¹ (81% Se and 16% La), and adds 0.45. The polar vibrations' mean frequency, weighted by what each adds and taken over inverse squares, is 136 cm⁻¹.", "The lowest optical vibration's kinetic energy is 81% Se and 16% La, and the highest one's 96% S.", "The structure's symmetry forbids piezoelectricity.", "The remaining notes are on the crystal's structure and ground state.", "The crystal lies 111 meV per atom above another structure of this formula, one from our own calculations in space group Pnma."]}, "run_times": {"this_property": ["r²SCAN+rVV10 finite-difference Γ-point phonons with their ground state (5 atoms, 96 k-points): 22 s on 16 vCPUs (Intel Xeon).", "r²SCAN DFPT permittivity and Born charges with their ground state (5 atoms, 96 k-points, further k-points of its own for the field's response): 68 s on 4 vCPUs (Intel Xeon).", "Together these used 10 vCPU-minutes."]}}